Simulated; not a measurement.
{"formula": "HfZrCTe", "space_group": "P6_3mc", "property": "orbital make-up of the electronic states", "method": {"name": "r²SCAN, with Löwdin's projections of the states", "program": "our DFT code", "known_error": "In our tests on 61 crystals, our DFT code and VASP agreed within 0.05 eV on a centre and 1 point on a share nine times in ten, but another choice of orbitals often changes a share by 10 to 60% of itself, and typically moves a centre by 0.1 eV, or by 0.3 for an early metal's d and 0.7 for a metal's p."}, "notes": ["Our DFT code projects the states on free atoms' orbitals, made orthogonal by Löwdin's method, and our own script averages over energy, so counts and shares are approximate.", "A shell's centre is the mean energy of the middle 80% of its filled states, over all its element's atoms, and its marks are the means around their 10% and 90% points. Its count includes its share of the bonds, so a formally empty shell has one too.", "Energies are from the Fermi level, and states are counted down to −17 eV. A shell may have gaps between its marks, so its centre is a mean and needn't be a level. Weight in a distant band can pull a mark far out, and the centre too.", "Densities of states are of both spins, and are converged to about 5%, except beside narrow peaks and in dips. Those at the Fermi level are averaged over about 0.1 eV, so beside a steep edge they take in its tail.", "The rest of the states lies in shells that aren't named, such as most elements' outer s, or in no orbital, as between the atoms. Most metals' empty p shells aren't projected on, so their neighbours' counts and shares take in part of that weight.", "These states are calculated without spin–orbit coupling, which would split Hf 5d and Te 5p."], "structure": {"cell": {"a": 3.541, "c": 13.19}, "sites": [["Hf", "2b", "1/3", "2/3", 0], ["Zr", "2b", "1/3", "2/3", 0.324], ["C", "2a", 0, 0, 0.4159], ["Te", "2b", "1/3", "2/3", 0.6605]], "relaxed_in": "r²SCAN", "starting_structure": "a calculated one from the Open Quantum Materials Database"}, "values": {"filled_shells": {"Hf 5d": {"electrons_per_atom": 3.0, "centre_eV": null, "lower_mark_eV": null, "upper_mark_eV": -0.8}, "Zr 4d": {"electrons_per_atom": 3.0, "centre_eV": null, "lower_mark_eV": null, "upper_mark_eV": -0.7}, "C 2p": {"electrons_per_atom": 3.3, "centre_eV": -3.62, "lower_mark_eV": -5.2, "upper_mark_eV": -2.7}, "Te 5s": {"electrons_per_atom": 1.6, "centre_eV": -12.65, "lower_mark_eV": -13.8, "upper_mark_eV": -9.7}, "Te 5p": {"electrons_per_atom": 4.4, "centre_eV": -4.31, "lower_mark_eV": -6.4, "upper_mark_eV": -1.7}}, "states_at_the_fermi_level_per_eV_per_atom": 0.19, "mean_states_per_eV_per_atom_in_ranges_from_the_fermi_level": {"−1.5 to 0 eV": 0.34, "−0.3 to 0 eV": 0.18, "0 to 0.3 eV": 0.24, "0 to 1.5 eV": 0.39}, "shares_at_the_fermi_level_percent": {"Zr 4d": 47, "Hf 5d": 37, "Te 5p": 6, "C 2p": 5, "Te 5s": 1, "the rest": 4}, "states_at_the_fermi_level_per_eV_per_atom_of_its_element": {"Hf 5d": 0.29, "Zr 4d": 0.36, "C 2p": 0.039, "Te 5s": 0.006, "Te 5p": 0.044}}, "ground_state": {"method": "r²SCAN", "program": "our DFT code", "energy_above_hull_meV_per_atom": 64, "magnetic_order": "none"}, "notes_on_the_results": {"notes": ["Part of Hf 5d lies far down, among the s bands, which pull its lower mark down to −9.6 eV, and can pull its centre too, which comes out at −3.62 eV, so neither is given as a value.", "Part of Zr 4d lies far down, among the s bands, which pull its lower mark down to −8.4 eV, and can pull its centre too, which comes out at −3.16 eV, so neither is given as a value.", "Within 1.5 eV of the Fermi level the density of states, per eV and atom and averaged over about 0.1 eV, is highest (0.55) at +1.25 eV. Within 1.5 eV of the Fermi level it is lowest (0.17) at −0.25 eV."]}, "run_times": {"this_property": ["Our DFT code, r²SCAN single point with density of states (8 atoms, 432 k-points, 2,205-point k-mesh for the density of states): 54 s on 4 vCPUs (AMD EPYC)."]}}